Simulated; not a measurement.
{"formula": "KMnCl2F", "space_group": "P4/mmm", "property": "magnetic ground state among collinear orders", "method": {"name": "r²SCAN+U (U = 1.7 eV on Mn)", "program": "dft", "known_error": "On oxides and halides with a U in our tests, it told rightly whether a magnet has a net moment or is an antiferromagnet in 158 of 184, missed measured ordered moments by 0.3 μB on average, and gave an order to 10 of 11 that really have none. Its competing phases and elements may have used any of our builds. Put on one zero, their energies agreed within 0.13 meV per atom in nine of ten, but about one magnetic run in fifty ended in another state."}, "notes": ["The moments are spins alone, and a site's is that within a sphere whose radius is about 0.4 of its atom's shortest bond.", "In our tests on five chlorides and bromides, the gap in r²SCAN with a U was up to 1.5 eV too narrow. We have tested no fluoride, whose gap may be several eV too narrow."], "caution": "Some of these results are doubtful; see the notes after them.", "values": {"magnetic_order": "antiferromagnetic", "kind_of_order_is_decided_in_this_method": true, "net_moment_μB_per_formula_unit": 0.0, "site_moments_μB": {"Mn": [4.11, -4.11]}, "list_of_orders": [{"order": "the ground state's order (spins opposed in all of the Mn–Mn pairs at 4.07 Å and all at 5.16 Å)", "energy_meV_per_magnetic_atom": -38}, {"order": "spins opposed in none of the Mn–Mn pairs at 4.07 Å and all at 5.16 Å", "energy_meV_per_magnetic_atom": -31}, {"order": "spins opposed in all of the Mn–Mn pairs at 4.07 Å and half at 5.16 Å", "energy_meV_per_magnetic_atom": -25}, {"order": "spins opposed in none of the Mn–Mn pairs at 4.07 Å and half at 5.16 Å", "energy_meV_per_magnetic_atom": -16.5}, {"order": "parallel spins", "energy_meV_per_magnetic_atom": 0}]}, "structure": {"cell": {"a": 5.158, "c": 4.075}, "sites": [["K", "1a", 0, 0, 0], ["Mn", "1d", 0.5, 0.5, 0.5], ["Cl", "2e", 0, 0.5, 0.5], ["F", "1c", 0.5, 0.5, 0]], "relaxed_in": "r²SCAN+U (U = 1.7 eV on Mn)", "starting_structure": "a calculated one, made by putting other elements into a structure from the Materials Project or the Crystallography Open Database and relaxing it with the learned potential PET-OMat"}, "ground_state": {"method": "r²SCAN+U", "program": "dft", "energy_above_hull_meV_per_atom": 11}, "notes_on_the_results": {"notes": ["By their coarse meshes of k-points, the list's energies can be several meV off.", "Spins are opposed in all of the Mn–Mn pairs at 4.07 Å and in all at 5.16 Å. The spins form alternating (111) layers, 2.7 Å apart. The pairs that Cl or F bridges at over 140° are Mn–F–Mn at 4.07 Å (180°), all opposed; and Mn–Cl–Mn at 5.16 Å (180°), all opposed.", "This is the lowest state found from six collinear starts. The list's distances and energies, per Mn, are from rougher runs with fewer k-points, on the structure relaxed from parallel spins. With the full k-points, and relaxed only where that promised a gain, this state lies 38 meV per Mn below parallel spins. Relaxing this order promised next to no gain, so its structure is the one to which the parallel start relaxed. The list leaves out further states, from −10.1 up."]}}